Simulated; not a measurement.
{"formula": "Sr4Cu3Ag", "space_group": "Pmm2", "property": "electric field gradients and quadrupole couplings", "method": {"name": "r²SCAN", "program": "dft", "known_error": "In our tests on 74 crystals, 83 quadrupole couplings of various elements lay typically 10% from the measured ones, and within 25% four times in five, though small ones can be far off."}, "notes": ["The gradients are for atoms at rest. Vzz is the tensor's principal value of largest size. A coupling is the size of eQVzz/h, for the isotope's tabulated quadrupole moment Q (Stone, IAEA, INDC(NDS)-0833, 2021). A site's number counts its element's sites in the structure's order."], "caution": "Some of these results are doubtful; see the notes after them.", "values": {"sites": {"Sr1": {"Vzz_1e21_V_per_m2": 2.49, "asymmetry": 0.69, "isotope": "87Sr", "quadrupole_coupling_size_MHz": 18.4, "highest_NQR_line_MHz": 2.94}, "Sr2": {"Vzz_1e21_V_per_m2": -2.09, "asymmetry": 0.43, "isotope": "87Sr", "quadrupole_coupling_size_MHz": 15.4, "highest_NQR_line_MHz": 2.53}, "Sr3": {"Vzz_1e21_V_per_m2": 1.84, "asymmetry": 0.95, "isotope": "87Sr", "quadrupole_coupling_size_MHz": 13.6, "highest_NQR_line_MHz": 2.09}, "Sr4": {"Vzz_1e21_V_per_m2": -2.05, "asymmetry": 0.35, "isotope": "87Sr", "quadrupole_coupling_size_MHz": 15.1, "highest_NQR_line_MHz": 2.49}, "Cu1": {"Vzz_1e21_V_per_m2": -3.29, "asymmetry": 0.9, "Vzz_axis": "along a", "isotope": "63Cu", "quadrupole_coupling_size_MHz": 17.5, "highest_NQR_line_MHz": 9.87}, "Cu2": {"Vzz_1e21_V_per_m2": 2.67, "asymmetry": 0.89, "Vzz_axis": "along b", "isotope": "63Cu", "quadrupole_coupling_size_MHz": 14.2, "highest_NQR_line_MHz": 7.98}, "Cu3": {"Vzz_1e21_V_per_m2": -3.36, "asymmetry": 0.79, "Vzz_axis": "along a", "isotope": "63Cu", "quadrupole_coupling_size_MHz": 17.9, "highest_NQR_line_MHz": 9.82}, "Ag": {"Vzz_1e21_V_per_m2": 6.17, "asymmetry": 0.59}}}, "structure": {"cell": {"a": 4.479, "b": 4.48, "c": 11.609}, "sites": [["Sr", "1a", 0, 0, 0], ["Sr", "1b", 0, 0.5, 0.4982], ["Sr", "1c", 0.5, 0, 0.7145], ["Sr", "1d", 0.5, 0.5, 0.2238], ["Cu", "1a", 0, 0, 0.3116], ["Cu", "1b", 0, 0.5, 0.7957], ["Cu", "1c", 0.5, 0, 0.4099], ["Ag", "1d", 0.5, 0.5, 0.919]], "relaxed_in": "r²SCAN", "starting_structure": "a calculated one from the Alexandria database"}, "ground_state": {"method": "r²SCAN", "program": "dft", "energy_above_hull_meV_per_atom": 42, "magnetic_order": "none"}, "notes_on_the_results": {"notes": ["By Löwdin's projections, Cu1's d orbitals hold 9.79 electrons, and dxy + dx²−y² − (dxz + dyz)/2 − dz² is +0.01, with z along the axis of Vzz; Cu2's d orbitals hold 9.80 electrons, and dxy + dx²−y² − (dxz + dyz)/2 − dz² is 0.00, with z along the axis of Vzz; Cu3's d orbitals hold 9.79 electrons, and dxy + dx²−y² − (dxz + dyz)/2 − dz² is +0.01, with z along the axis of Vzz. These counts move charge from anions to cations, so they compare only between sites with like neighbours, and to about 0.03 electron. A positive imbalance makes Vzz more positive, but uneven p orbitals, which aren't counted, often outweigh it.", "At Sr1, Sr2, Sr3, Sr4 and Ag, a coarser mesh of k-points may change the gradient by up to a quarter, or by 0.04 × 10²¹ V/m² where it is small.", "Where the asymmetry is near 1, Vzz's sign and axis say little."]}, "run_times": {"this_property": ["r²SCAN single point with electric field gradients, 2 runs (8 atoms): 36 s (840 k-points) and 49 s (1,690 k-points) on 16 vCPUs (AMD EPYC).", "r²SCAN single point (8 atoms, 384 k-points): 1.8 min on 4 vCPUs (Intel Xeon).", "Together these used 30 vCPU-minutes."]}}